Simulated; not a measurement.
{"material": "amorphous La₂Si₂O₇", "defect": "C in place of Si", "method": "These results are calculated by density functional theory, in the hybrid HSE06 unless a key names another functional. The film is modelled by 6 periodic cells, with no surface, which were chosen from 8 for a low energy, a wide gap and few dangling bonds. First the learned potential PET-MAD-S 1.6 quenched them from the melt at about 70 K/ps, with springs to keep hot anions from pairing. r²SCAN then aged each by keeping whichever of over 100 local disturbances lowered it, and r²SCAN+rVV10 relaxed it to zero stress. Plain r²SCAN then relaxed its atoms once more. Each site is a random Si atom of a cell. The film only relaxes about the defect, and isn't melted or annealed with it, so an impurity that was there during growth may be bonded otherwise. Our plane-wave PAW DFT code relaxed each charge at fixed volume and spin, first in r²SCAN (500 eV) from distorted starts and from the neighbouring charges' structures, and then in HSE06 (450 eV) from the best of those, at Γ. Spin–orbit coupling and zero-point motion are left out. Charged cells have Kumagai and Oba's correction, and vertical levels that of Gake et al., both in our own code, with the film's dielectric constants from perturbation theory in r²SCAN, at Γ in one to three of its cells.", "known_error": "In our tests, mostly on vacancies, H and main-group guests in oxides and nitrides, a site's thermodynamic level in HSE06 moved by 0.05 eV in VASP at the same structures (root mean square), by 0.2 in a cell four times as large, and by 0.2 with 60% more starts, which moved a mean of six sites by 0.1. Most hardly moved, and a few by 1 eV or more. Those starts moved HSE06's vertical levels by 0.4 eV, and formation energies in both HSE06 and r²SCAN by 0.2, apart from two sites in Si₃N₄. Where we compared them, HSE06's gaps of such cells lay from about 1.5 eV under measured ones (SiO₂ and AlN) to about 1 over (Nb₂O₅), so whether a level near an edge is in a real film's gap isn't settled.", "check_against_measurements": "In HSE06, eleven vertical levels in amorphous oxides were 0.9 eV from measured absorption, photoemission and detrapping energies (root mean square), which misses our bar of 0.6, though an absorption also has the attraction that these leave out. The error in a change was 1.2 eV, against 2.1 for predicting none. HSE06's thermodynamic levels in two silicate glasses failed against redox potentials in melts: under 80% of pairs were in order, and changes were worse than predicting none. A melt compensates each charge and these cells don't, and the errors follow the defect's charge, by about 1 eV for each unit.", "definitions": "A level is the Fermi level at which two relaxed charges are equal in energy, whatever barrier lies between them. A vertical level keeps the atoms of its first charge, and has no attraction between electron and hole. Each method's edges are its own highest filled and lowest empty levels of the same cell with nothing added. They can be tail states, and they and the film's own traps can lie on the miscoordinated atoms that a fast quench leaves. U is the level at which a charge gains an electron less that at which it loses one. It is given only at sites where every carrier is on or beside the defect, and the spin on the C changes in both steps with no bond between anions made or broken, so its mean needn't be the difference of the mean levels. A carrier counts as spread if under about half of it lies in a sphere of 15 atoms' volume. So small a cell can't hold a shallow, hydrogen-like state. A state with no unpaired electron is spin-restricted. Each method has its own state of each charge, which is the lowest that it found, except that one with a spread carrier has to be 0.7 eV lower to count, and one with a carrier trapped elsewhere 0.5 eV. Charges that weren't tried can be lower, as the film itself can trap further carriers. A bond is any contact within 0.45 Å of the covalent radii's sum that no third atom bridges at over 80°. Formation energies have the Fermi level at the method's own valence edge, and exchange atoms with graphite and Si. They leave out what the glass itself gained, where undoing the defect shows a gain. If the C held all the change, its formal valence would be the charge plus 4. An atom's spin or share is that in its Voronoi cell.", "charges_tried": ["+1", "0", "−1", "−2"], "site": "1 of 6", "place_angstrom": [7.89, 0.19, 9.69], "bonds_of_the_Si_that_was_there_in_r2scan": "O at 1.60, O at 1.62, O at 1.65, O at 1.66 Å", "the_host_cells_atoms_by_number_of_bonds_in_r2scan": {"La": {"6": 1, "7": 9, "8": 8, "9": 2}, "O": {"2": 4, "3": 41, "4": 25}, "Si": {"4": 20}}, "structure_before_relaxing_made_from_the_r2scan_host": {"lattice_angstrom": [[11.653, -0.298, -0.091], [-0.302, 11.568, 0.179], [-0.093, 0.178, 11.72]], "positions_angstrom": {"La1": [3.05, 7.36, 1.51], "La2": [6.47, 0.7, 4.07], "La3": [3.47, 11.09, 6.94], "La4": [6.36, 5.7, 11.92], "La5": [8.95, 8.42, 9.09], "La6": [4.01, 3.7, 6.88], "La7": [3.03, 3.12, 10.58], "La8": [7.84, 4.84, 3.77], "La9": [9.63, 1.43, 6.59], "La10": [5.71, 7.01, 6.27], "La11": [9.17, 8.69, 0.76], "La12": [8.57, 8.97, 4.64], "La13": [1.83, 1.69, 4.44], "La14": [5.5, 8.92, 10.52], "La15": [0.8, 5.25, 5.15], "La16": [1.0, 9.19, 10.08], "La17": [8.25, 2.03, 0.75], "La18": [0.55, 9.43, 4.1], "La19": [9.4, 4.16, 9.6], "La20": [11.39, 0.55, 10.9], "O21": [3.84, 5.47, 2.42], "O22": [8.76, 4.33, 6.16], "O23": [4.44, 1.96, 8.68], "O24": [2.73, 4.1, 4.5], "O25": [10.22, 10.45, 3.8], "O26": [8.05, 2.73, 8.0], "O27": [0.82, 5.03, 11.79], "O28": [10.61, 6.12, 10.33], "O29": [3.31, 9.56, 11.32], "O30": [4.71, 10.83, 9.09], "O31": [1.0, 10.98, 5.93], "O32": [3.72, 4.87, 9.14], "O33": [5.69, 11.17, 6.44], "O34": [7.97, -0.02, 8.05], "O35": [0.23, 3.85, 2.39], "O36": [10.78, 2.97, 7.98], "O37": [6.52, 0.99, 10.16], "O38": [7.56, 9.22, 2.39], "O39": [1.23, 7.6, 6.42], "O40": [7.45, 6.61, 2.19], "O41": [8.63, 6.14, 8.18], "O42": [8.06, 11.12, 5.7], "O43": [10.46, 9.49, 10.63], "O44": [6.14, 7.95, 4.11], "O45": [10.28, 7.98, 2.83], "O46": [1.17, 2.32, 9.37], "O47": [5.41, 7.98, 1.34], "O48": [3.39, 6.13, 6.46], "O49": [8.51, 0.49, 2.81], "O50": [10.4, 10.99, 7.6], "O51": [1.55, 3.96, 7.16], "O52": [1.65, 11.4, 3.25], "O53": [1.45, 2.31, 0.5], "O54": [10.66, 6.03, 1.2], "O55": [1.34, 11.13, 11.65], "O56": [3.66, 11.09, 1.59], "O57": [4.09, 11.18, 4.22], "O58": [7.81, 4.11, 11.17], "O59": [0.66, 1.55, 6.87], "O60": [7.17, 2.53, 5.49], "O61": [6.12, 1.41, 1.72], "O62": [10.69, 6.03, 6.61], "O63": [3.95, 0.71, 10.83], "O64": [10.16, -0.5, 1.01], "O65": [0.85, 6.93, 3.27], "O66": [4.82, 3.41, 0.33], "O67": [7.3, 9.07, 7.2], "O68": [8.18, 6.73, 5.61], "O69": [11.04, 1.25, 2.76], "O70": [9.22, 3.16, 2.77], "O71": [10.53, 2.89, 11.73], "O72": [5.28, 4.91, 4.62], "O73": [1.35, 10.97, 8.48], "O74": [6.67, 3.88, 2.0], "O75": [4.08, 6.75, 11.0], "O76": [11.21, 8.07, 8.29], "O77": [10.62, 8.46, 5.73], "O78": [5.19, 7.18, 8.74], "O79": [3.65, 8.7, 6.68], "O80": [7.6, 7.63, 10.94], "O81": [2.58, 7.3, 8.74], "O82": [3.49, 1.66, 5.88], "O83": [9.09, 1.1, 10.24], "O84": [4.41, 2.93, 3.01], "O85": [7.55, 10.25, 10.46], "O86": [6.26, 4.59, 7.09], "O87": [11.2, 2.86, 4.73], "O88": [2.76, 9.1, 3.09], "O89": [10.27, 5.47, 3.82], "O90": [0.98, 7.61, 11.83], "Si91": [9.04, 5.86, 6.67], "Si92": [5.41, 2.85, 1.72], "Si93": [0.38, 3.47, 0.78], "Si94": [0.31, 11.45, 7.35], "Si95": [5.01, 0.74, 9.56], "Si96": [6.53, 7.95, 2.53], "Si97": [10.01, -0.03, 2.56], "Si98": [7.11, 10.66, 6.96], "Si99": [7.39, 3.51, 6.77], "Si100": [11.33, 7.54, 6.81], "Si101": [3.9, 6.44, 9.42], "Si102": [0.68, 2.85, 7.93], "Si103": [2.75, 7.46, 7.09], "Si104": [-0.1, 6.41, 11.7], "Si105": [10.93, 6.48, 2.76], "Si106": [3.11, 10.69, 3.06], "Si107": [4.08, 4.46, 3.64], "Si108": [2.93, 11.05, 11.85], "Si109": [10.71, 2.8, 3.18], "C110": [7.89, 0.19, 9.69]}}, "gap_in_hse06_ev": 6.17, "gap_in_r2scan_ev": 4.92, "levels": [{"charges": "+1/0", "above_valence_edge_in_hse06_ev": 0.74, "below_conduction_edge_in_hse06_ev": 5.42, "above_valence_edge_in_r2scan_ev": 0.12, "notes_on_hse06": ["Here a carrier lies mainly on the film's atoms beyond the defect's first neighbours at charge +1, in a trap that the film has anyway or that the defect made."]}, {"charges": "0/−1", "above_valence_edge_in_hse06_ev": 4.98, "below_conduction_edge_in_hse06_ev": 1.19, "above_valence_edge_in_r2scan_ev": 4.11}, {"charges": "−1/−2", "above_valence_edge_in_hse06_ev": 3.44, "below_conduction_edge_in_hse06_ev": 2.73, "above_valence_edge_in_r2scan_ev": 2.66}, {"charges": "0/−2", "above_valence_edge_in_hse06_ev": 4.21, "below_conduction_edge_in_hse06_ev": 1.96, "above_valence_edge_in_r2scan_ev": 3.38}], "vertical_levels": [{"from_charge": "−1", "to_charge": "0", "above_valence_edge_in_hse06_ev": 2.06, "below_conduction_edge_in_hse06_ev": 4.1}, {"from_charge": "−1", "to_charge": "−2", "above_valence_edge_in_hse06_ev": 5.91, "below_conduction_edge_in_hse06_ev": 0.26}, {"from_charge": "−2", "to_charge": "−1", "above_valence_edge_in_hse06_ev": 0.8, "below_conduction_edge_in_hse06_ev": 5.36}], "u_by_charge_in_hse06_ev": {"−1": -1.54}, "states_in_hse06": [{"charge": "+1", "unpaired_electrons": 1, "carriers": "some trapped elsewhere in the film", "lowest_of_the_charges_tried_at_fermi_levels": "below 0.74 eV", "formation_energy_in_r2scan_ev": 5.11, "correction_included_in_hse06_ev": 0.1, "bonds_of_the_added_C": "O at 1.25, O at 1.26, O at 1.33 Å", "atoms_with_most_spin": [{"atom": "O72", "spin": 0.69, "from_the_added_atom_angstrom": 7.2, "bonds": "Si at 1.68, La at 2.76, La at 2.96 Å"}, {"atom": "O86", "spin": 0.16, "from_the_added_atom_angstrom": 5.1, "bonds": "Si at 1.61, La at 2.35, La at 2.79 Å"}, {"atom": "O21", "spin": 0.15, "from_the_added_atom_angstrom": 7.9, "bonds": "Si at 1.57, La at 2.30 Å"}], "other_minima": [{"uncorrected_energy_over_this_in_hse06_ev": 0.51, "unpaired_electrons": 1, "carriers": "on or beside the defect"}, {"uncorrected_energy_over_this_in_hse06_ev": 0.53, "unpaired_electrons": 1}], "unpaired_electrons_tried_in_either_method": [1], "starts": {"HSE06": 4, "r²SCAN": 14}, "largest_force_ev_per_angstrom": 0.044, "relaxed_positions_of_atoms_that_moved_over_0.15_angstrom": {"La1": [3.19, 7.42, 1.46], "La3": [3.61, 11.1, 6.87], "La4": [6.22, 5.58, 11.7], "La5": [9.02, 9.31, 8.71], "La6": [3.8, 3.69, 7.07], "La7": [2.95, 3.04, 10.7], "La8": [8.01, 4.94, 3.58], "La9": [9.36, 1.23, 6.7], "La10": [5.66, 7.21, 6.19], "La11": [9.35, 8.55, 0.69], "La12": [8.57, 8.99, 4.43], "La13": [1.75, 1.6, 4.54], "La14": [5.52, 8.92, 10.03], "La15": [0.74, 5.25, 5.3], "La17": [8.31, 2.21, 0.72], "O21": [3.7, 5.45, 2.53], "O22": [8.47, 4.77, 6.04], "O23": [4.53, 2.14, 8.86], "O24": [2.68, 3.99, 4.61], "O25": [10.35, 10.1, 2.95], "O26": [7.94, 2.82, 7.73], "O27": [1.08, 4.93, 11.99], "O28": [10.98, 5.87, 10.28], "O30": [4.74, 11.01, 9.06], "O32": [3.49, 4.82, 9.26], "O33": [5.97, 11.63, 6.55], "O34": [6.84, -2.36, 7.7], "O35": [0.25, 3.62, 2.48], "O36": [10.63, 2.73, 7.99], "O37": [6.72, 1.12, 10.17], "O38": [7.6, 9.04, 2.14], "O40": [7.85, 6.51, 1.44], "O41": [8.57, 6.01, 8.45], "O42": [8.36, 10.5, 6.52], "O43": [10.56, 9.81, 10.71], "O44": [6.86, 7.12, 3.76], "O45": [10.17, 7.68, 2.91], "O47": [5.51, 7.54, 1.32], "O49": [8.6, -0.02, 3.49], "O50": [10.58, 11.08, 7.93], "O51": [1.36, 4.0, 7.27], "O53": [1.39, 2.17, 0.55], "O54": [10.88, 5.96, 1.16], "O55": [1.49, 11.25, 11.53], "O60": [7.35, 2.67, 5.16], "O61": [6.23, 1.51, 1.77], "O62": [10.54, 6.19, 6.67], "O63": [4.21, 0.76, 10.95], "O64": [9.75, 0.22, 1.0], "O67": [6.33, 9.41, 5.3], "O68": [8.15, 7.36, 6.23], "O69": [10.99, 1.07, 3.21], "O70": [9.23, 2.96, 2.8], "O72": [5.2, 5.09, 4.5], "O73": [1.57, 10.91, 8.4], "O76": [11.15, 8.24, 8.29], "O77": [10.65, 8.62, 5.69], "O78": [5.12, 6.92, 8.62], "O80": [7.73, 8.76, 10.61], "O83": [8.89, 1.46, 10.21], "O85": [7.77, 11.62, 8.91], "O86": [5.98, 4.48, 6.7], "O89": [10.39, 5.2, 3.73], "O90": [1.14, 7.58, 11.78], "Si91": [8.89, 6.11, 6.9], "Si95": [5.12, 0.86, 9.59], "Si96": [6.85, 7.6, 2.2], "Si98": [6.75, 10.22, 6.64], "Si99": [7.33, 3.61, 6.48], "Si100": [11.26, 7.68, 6.82], "Si104": [0.16, 6.29, 11.69], "Si105": [11.02, 6.32, 2.75], "Si107": [3.93, 4.39, 3.67], "Si109": [10.71, 2.71, 3.35], "C110": [7.91, 0.87, 9.66]}}, {"charge": "0", "unpaired_electrons": 0, "lowest_of_the_charges_tried_at_fermi_levels": "above 0.74 eV and below 4.21 eV", "formation_energy_in_r2scan_ev": 5.22, "bonds_of_the_added_C": "O at 1.25, O at 1.26, O at 1.33 Å", "unpaired_electrons_tried_in_either_method": [0], "starts": {"HSE06": 2, "r²SCAN": 14}, "largest_force_ev_per_angstrom": 0.019, "relaxed_positions_of_atoms_that_moved_over_0.15_angstrom": {"La3": [3.63, 11.08, 6.83], "La4": [6.11, 5.61, 11.56], "La5": [9.06, 9.16, 8.74], "La7": [2.93, 3.26, 10.66], "La9": [9.33, 1.12, 6.87], "La10": [5.6, 7.01, 5.8], "La11": [9.38, 8.51, 0.69], "La12": [8.53, 8.99, 4.33], "La13": [1.72, 1.64, 4.55], "La14": [5.62, 9.13, 10.1], "La17": [8.31, 2.34, 0.66], "La19": [9.44, 4.39, 9.4], "O21": [3.63, 5.42, 2.49], "O22": [8.76, 4.52, 6.39], "O23": [4.53, 2.25, 8.86], "O24": [2.63, 3.96, 4.52], "O25": [10.3, 10.13, 2.85], "O26": [7.88, 2.64, 7.86], "O27": [0.92, 5.03, 11.97], "O28": [10.82, 6.03, 10.3], "O29": [3.38, 9.63, 11.2], "O30": [4.71, 11.11, 8.99], "O32": [3.53, 4.83, 9.01], "O33": [6.02, 11.5, 6.49], "O34": [6.89, -2.45, 7.75], "O35": [0.08, 3.64, 2.39], "O36": [10.66, 2.73, 8.06], "O37": [6.66, 1.11, 10.21], "O38": [7.54, 9.03, 2.07], "O40": [7.76, 6.53, 1.33], "O41": [8.69, 6.52, 8.22], "O42": [8.39, 10.36, 6.54], "O43": [10.56, 9.82, 10.71], "O44": [6.48, 7.1, 3.52], "O45": [10.1, 7.71, 2.95], "O47": [5.45, 7.63, 0.99], "O49": [8.55, -0.05, 3.5], "O50": [10.6, 11.06, 7.98], "O51": [1.39, 3.98, 7.22], "O53": [1.3, 2.27, 0.48], "O55": [1.43, 11.26, 11.56], "O58": [7.8, 4.26, 10.9], "O60": [7.24, 2.77, 5.29], "O61": [6.29, 1.52, 1.77], "O62": [10.66, 6.21, 6.57], "O63": [4.11, 0.8, 10.91], "O64": [9.72, 0.37, 1.01], "O67": [6.38, 9.22, 5.33], "O69": [10.93, 1.09, 3.27], "O70": [9.11, 2.95, 2.88], "O71": [10.5, 3.09, 11.57], "O72": [5.12, 4.87, 4.65], "O73": [1.6, 10.92, 8.38], "O74": [6.64, 4.05, 1.91], "O75": [3.41, 6.16, 11.18], "O76": [11.26, 8.24, 8.26], "O77": [10.63, 8.61, 5.68], "O78": [5.16, 6.93, 9.49], "O80": [7.8, 8.79, 10.65], "O83": [8.84, 1.4, 10.21], "O85": [7.69, 11.5, 8.99], "O89": [10.26, 5.21, 3.75], "Si91": [8.99, 6.1, 6.72], "Si95": [5.06, 0.94, 9.57], "Si96": [6.72, 7.62, 2.0], "Si98": [6.78, 10.08, 6.65], "Si100": [11.34, 7.7, 6.78], "Si101": [3.66, 6.31, 9.61], "Si105": [10.9, 6.32, 2.79], "Si109": [10.63, 2.73, 3.36], "C110": [7.85, 0.81, 9.7]}}, {"charge": "−1", "unpaired_electrons": 1, "carriers": "on or beside the defect", "formation_energy_in_r2scan_ev": 9.33, "correction_included_in_hse06_ev": 0.14, "bonds_of_the_added_C": "O at 1.31, O at 1.34, O at 1.40 Å", "atoms_with_most_spin": [{"atom": "C110", "spin": 0.5}, {"atom": "O85", "spin": 0.16, "from_the_added_atom_angstrom": 1.3, "bonds": "C at 1.31, La at 2.50, La at 2.62 Å"}, {"atom": "La9", "spin": 0.11, "from_the_added_atom_angstrom": 2.7, "bonds": "O at 2.32, O at 2.43, O at 2.50, O at 2.53, O at 2.53, O at 2.95 Å"}, {"atom": "O83", "spin": 0.1, "from_the_added_atom_angstrom": 1.3, "bonds": "C at 1.34, La at 2.53, La at 2.64, La at 2.67 Å"}], "other_minima": [{"uncorrected_energy_over_this_in_hse06_ev": 0.19, "unpaired_electrons": 1}], "unpaired_electrons_tried_in_either_method": [1], "starts": {"HSE06": 2, "r²SCAN": 24}, "largest_force_ev_per_angstrom": 0.029, "relaxed_positions_of_atoms_that_moved_over_0.15_angstrom": {"La3": [3.68, 11.09, 6.94], "La4": [6.22, 5.66, 11.54], "La5": [9.0, 8.88, 8.9], "La7": [2.92, 3.25, 10.69], "La8": [7.82, 4.94, 3.63], "La9": [9.03, 1.05, 7.46], "La10": [5.6, 7.03, 5.84], "La11": [9.34, 8.34, 0.71], "La12": [8.57, 9.04, 4.36], "La13": [1.65, 1.62, 4.65], "La14": [5.66, 9.11, 10.24], "La17": [8.25, 2.2, 0.53], "La19": [9.46, 4.41, 9.42], "O21": [3.53, 5.41, 2.53], "O22": [8.69, 4.53, 6.18], "O23": [4.53, 2.21, 8.9], "O24": [2.66, 3.91, 4.56], "O25": [10.37, 10.14, 2.89], "O26": [7.83, 2.95, 8.02], "O28": [10.76, 6.17, 10.33], "O30": [4.72, 11.09, 9.08], "O31": [0.75, 10.94, 6.0], "O32": [3.51, 4.81, 9.01], "O33": [6.16, 11.51, 6.68], "O34": [6.82, -2.56, 7.8], "O35": [-0.03, 3.68, 2.27], "O36": [10.63, 2.77, 8.04], "O37": [6.63, 1.06, 10.32], "O38": [7.53, 9.0, 2.1], "O40": [7.72, 6.46, 1.58], "O41": [8.69, 6.42, 8.14], "O42": [8.44, 10.27, 6.81], "O43": [10.51, 9.62, 10.77], "O44": [6.31, 7.17, 3.59], "O45": [10.1, 7.7, 2.97], "O47": [5.46, 7.63, 1.01], "O49": [8.59, -0.09, 3.49], "O50": [10.66, 11.11, 8.28], "O51": [1.38, 3.97, 7.21], "O52": [1.76, 11.37, 3.44], "O53": [1.24, 2.22, 0.44], "O57": [4.26, 11.1, 4.25], "O58": [7.84, 4.25, 10.94], "O60": [7.08, 2.69, 5.46], "O61": [6.3, 1.5, 1.83], "O62": [10.66, 6.17, 6.54], "O64": [9.73, 0.33, 0.99], "O66": [4.93, 3.27, 0.23], "O67": [6.45, 9.29, 5.38], "O68": [8.16, 6.91, 5.55], "O69": [10.95, 1.11, 3.21], "O70": [9.07, 2.91, 2.89], "O71": [10.43, 3.02, 11.46], "O72": [5.14, 4.84, 4.61], "O73": [1.63, 10.89, 8.41], "O74": [6.62, 4.03, 1.88], "O75": [3.4, 6.12, 11.21], "O76": [11.24, 8.21, 8.24], "O78": [5.14, 6.91, 9.53], "O80": [7.76, 8.08, 10.73], "O83": [8.88, 1.17, 9.98], "O85": [7.55, 10.73, 10.05], "O86": [6.18, 4.79, 6.99], "O87": [11.34, 2.97, 4.73], "O89": [10.26, 5.19, 3.74], "Si91": [9.0, 6.07, 6.62], "Si93": [0.21, 3.42, 0.69], "Si94": [0.4, 11.45, 7.51], "Si95": [5.07, 0.93, 9.67], "Si96": [6.67, 7.63, 2.1], "Si98": [6.83, 10.03, 6.77], "Si99": [7.33, 3.71, 6.71], "Si101": [3.66, 6.28, 9.64], "Si105": [10.9, 6.32, 2.81], "Si107": [3.95, 4.36, 3.65], "Si109": [10.62, 2.75, 3.31], "C110": [7.77, 0.46, 9.75]}}, {"charge": "−2", "unpaired_electrons": 0, "carriers": "on or beside the defect", "lowest_of_the_charges_tried_at_fermi_levels": "above 4.21 eV", "formation_energy_in_r2scan_ev": 11.99, "correction_included_in_hse06_ev": 0.49, "bonds_of_the_added_C": "O at 1.26, O at 1.30, La at 2.56, La at 2.79 Å", "unpaired_electrons_tried_in_either_method": [0, 2], "starts": {"HSE06": 2, "r²SCAN": 42}, "largest_force_ev_per_angstrom": 0.017, "relaxed_positions_of_atoms_that_moved_over_0.15_angstrom": {"La2": [6.52, 0.91, 4.1], "La3": [3.79, 11.1, 6.98], "La4": [6.45, 5.79, 11.46], "La5": [9.01, 8.8, 8.91], "La7": [2.9, 3.38, 10.71], "La8": [7.84, 4.9, 3.63], "La9": [9.12, 0.93, 7.35], "La10": [5.59, 6.97, 5.83], "La11": [9.3, 8.45, 0.74], "La12": [8.55, 9.03, 4.38], "La13": [1.74, 1.62, 4.63], "La14": [5.66, 9.23, 10.35], "La17": [8.01, 1.9, 0.11], "La19": [9.55, 4.37, 9.35], "O21": [3.48, 5.46, 2.63], "O22": [8.73, 4.48, 6.24], "O23": [4.35, 2.22, 8.86], "O24": [2.7, 3.89, 4.61], "O25": [10.34, 10.16, 2.86], "O26": [7.9, 2.84, 8.04], "O28": [10.79, 6.17, 10.28], "O30": [4.7, 11.15, 9.14], "O31": [0.82, 10.95, 5.94], "O32": [3.62, 4.88, 9.01], "O33": [6.31, 11.52, 6.68], "O34": [6.92, -2.4, 7.98], "O35": [-0.25, 3.66, 2.2], "O36": [10.67, 2.72, 7.94], "O37": [6.31, 1.25, 10.53], "O38": [7.47, 9.07, 2.12], "O40": [7.76, 6.55, 1.64], "O41": [8.71, 6.42, 8.11], "O42": [8.53, 10.14, 6.69], "O44": [6.23, 7.23, 3.6], "O45": [10.12, 7.75, 2.94], "O47": [5.46, 7.65, 1.0], "O49": [8.57, -0.11, 3.52], "O50": [10.74, 11.1, 8.17], "O51": [1.42, 4.0, 7.24], "O52": [1.84, 11.39, 3.4], "O53": [1.2, 2.23, 0.49], "O57": [4.35, 11.09, 4.19], "O58": [7.9, 4.21, 10.83], "O59": [0.93, 1.51, 6.97], "O60": [7.03, 2.7, 5.51], "O61": [6.34, 1.63, 1.84], "O62": [10.69, 6.17, 6.51], "O63": [3.7, 0.82, 10.87], "O64": [9.7, 0.37, 1.01], "O66": [4.9, 3.32, 0.22], "O67": [6.43, 9.18, 5.52], "O68": [8.18, 6.85, 5.5], "O69": [10.93, 1.09, 3.26], "O70": [8.99, 2.88, 3.22], "O71": [10.42, 2.94, 11.32], "O73": [1.69, 10.83, 8.39], "O74": [6.57, 4.2, 1.86], "O75": [3.27, 6.13, 11.2], "O76": [11.24, 8.21, 8.19], "O77": [10.67, 8.55, 5.58], "O78": [5.11, 7.05, 9.62], "O80": [7.75, 7.89, 10.77], "O82": [3.64, 1.55, 5.93], "O83": [9.11, 0.88, 9.87], "O85": [7.74, 10.61, 10.64], "O86": [6.22, 4.76, 7.08], "O87": [11.47, 2.99, 4.7], "O89": [10.28, 5.24, 3.75], "Si91": [9.02, 6.04, 6.59], "Si92": [5.5, 3.0, 1.66], "Si93": [0.11, 3.39, 0.65], "Si94": [0.5, 11.44, 7.47], "Si95": [4.95, 1.01, 9.75], "Si96": [6.64, 7.67, 2.12], "Si98": [6.91, 10.02, 6.82], "Si99": [7.35, 3.66, 6.77], "Si100": [11.35, 7.68, 6.71], "Si101": [3.66, 6.34, 9.66], "Si106": [3.26, 10.65, 3.11], "Si109": [10.58, 2.72, 3.37], "C110": [8.5, -0.23, 9.54]}}]}